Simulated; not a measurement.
{"formula": "FeTe2", "space_group": "Pnnm", "property": "an insulator's optical gap, which is its quasiparticle gap less the exciton's binding", "method": {"name": "G₀W₀ with the Wannier–Mott model, starting from the crystal as relaxed in r²SCAN", "program": "dft", "as_run": ["Optical gap by G₀W₀, with the Wannier–Mott model in place of the Bethe–Salpeter equation, in the DFT code, from r²SCAN's states on its structure from r²SCAN. Spin–orbit coupling, phonons and the ions' screening are left out."], "by_quantity": ["optical gap: G₀W₀ and the Wannier–Mott model, for the lowest exciton, which may be dark or indirect; estimated for the indirect exciton, with the direct one at 1.10 eV, and with the binding by the Wannier–Mott model"], "in_general": "The lowest singlet exciton's binding energy is taken off G₀W₀'s gap from r²SCAN. Spin–orbit coupling, phonons and the ions' screening are left out. The result missed 45 measured optical gaps above 3 eV by 0.4 eV on average, against HSE06's 0.8. It averaged 0.3 eV too low above 5 eV. Those tests extrapolated the basis, where this calculation takes the DFT code's correction for it, and their errors needn't hold where compact d or f levels form a band edge. The DFT code calculates the quasiparticle levels and solves the equation. Our own scripts extrapolate both in k-points, apply the DFT code's correction for the incomplete basis, subtract the binding from the gap, and use the Wannier–Mott formula for an exciton that is too wide.", "caveats": ["No parameter was fitted to measurement, but r²SCAN is G₀W₀'s usual start here because it came nearest to measured gaps in tests, which may have included this crystal."]}, "notes": ["Optical gap by G₀W₀, with the Wannier–Mott model in place of the Bethe–Salpeter equation, in the DFT code, from r²SCAN's states on its structure from r²SCAN. Spin–orbit coupling, phonons and the ions' screening are left out."], "caution": "Some of these results are doubtful; see the notes after them.", "values": {"optical_gap_by_G₀W₀_and_the_Wannier–Mott_model_in_eV": "0.62 (estimated for the indirect exciton, with the direct one at 1.10 eV, and with the binding by the Wannier–Mott model)", "energy_of_the_lowest_direct_exciton_by_G₀W₀_and_the_Wannier–Mott_model_in_eV": 1.1, "excess_of_the_least_direct_gap_over_the_band_gap_by_G₀W₀_before_the_exciton_in_eV": 0.47, "binding_energy_of_the_exciton_that_the_optical_gap_counts_in_eV": "0.01 (by the Wannier–Mott model)", "band_gap_by_G₀W₀_before_the_exciton_in_eV": 0.63, "is_found_to_have_a_dark_or_weak_lowest_exciton_with_no_bright_line_within_0.4_eV_(counted_as_no_if_its_brightness_isn't_calculated)": false}, "structure": {"cell": {"a": 5.246, "b": 6.246, "c": 3.88}, "sites": [["Fe", "2a", 0, 0, 0], ["Te", "4g", 0.2241, 0.363, 0]], "relaxed_in": "r²SCAN", "starting_structure": "a calculated one from the Materials Project"}, "notes_on_the_results": {"notes": ["Band gap by G₀W₀: 0.63 eV, indirect, from a point near k = (0.33, 0, 0) to the zone-boundary point k = (0, 0.5, 0.5). The least direct gap is 1.11 eV, at a point near k = (0.19, 0, 0). Here k is in the reciprocal axes of the conventional cell.", "The bands' curvature at r²SCAN's least direct gap suggests an exciton with a radius of 24 Å, too wide for the equation's k-meshes, so the equation wasn't tried. The Wannier–Mott model stands in, with r²SCAN's masses and an electronic permittivity of 20.03 by perturbation theory. It gives a binding energy of 0.01 eV. The exciton's brightness isn't calculated.", "Optical gap: 0.62 eV, with a numerical error of about 0.26 eV. That error's share from the basis isn't measured for this crystal, but is taken as 40% of G₀W₀'s correction for it, and at least 0.25 eV. The optical gap is an estimate of the indirect exciton's energy. Only the direct exciton is calculated, which lies at 1.10 eV, and the indirect one is taken to be bound as strongly. Light makes an indirect exciton only with a phonon, so absorption begins weakly.", "The compact d levels of Fe converge very slowly with the basis in GW, so where they form a band edge, the gap rests on the DFT code's correction for that basis, and may be off by a few tenths of an eV. If the gap lies between d levels of Fe, it is among the least sure in GW, and two starts can differ by over 0.5 eV. Spin–orbit coupling narrows r²SCAN's gap by 0.03 eV, which isn't included."], "on_the_method": {"caveats": ["The bands' curvature at r²SCAN's least direct gap suggests an exciton with a radius of 24 Å, too wide for the equation's k-meshes, so the equation wasn't tried. The Wannier–Mott model stands in, with r²SCAN's masses and an electronic permittivity of 20.03 by perturbation theory. It gives a binding energy of 0.01 eV.", "The optical gap is an estimate of the indirect exciton's energy.", "The compact d levels of Fe converge very slowly with the basis in GW, so where they form a band edge, the gap rests on the DFT code's correction for that basis, and may be off by a few tenths of an eV."], "uncertainty_of_the_calculation": {"optical gap": "0.26 eV"}}}, "run_times": {"this_calculation": ["G₀W₀@r²SCAN quasiparticle energies with their ground state (6 atoms, 64 k-points, 337 bands, 100 eV screening cutoff): 39 s on 4 vCPUs (Intel Xeon).", "G₀W₀@r²SCAN quasiparticle energies with their ground state (6 atoms, 128 k-points, 337 bands, 100 eV screening cutoff): 29 s on 16 vCPUs (AMD EPYC).", "G₀W₀@r²SCAN quasiparticle energies without the basis correction, with their ground state (6 atoms, 128 k-points, 337 bands, 100 eV screening cutoff): 1.9 min on 16 vCPUs (Intel Xeon).", "G₀W₀@r²SCAN quasiparticle energies with the basis correction, with their ground state (6 atoms, 128 k-points, 237 bands, 100 eV screening cutoff): 3.0 min on 16 vCPUs (Intel Xeon).", "r²SCAN single point with band energies, 4 runs (6 atoms): from 7 s (200 k-points, bands at 34 k-points) to 14 s (280 k-points, bands at 53 k-points) on 4 vCPUs (Intel Xeon), summing to 37 s.", "r²SCAN DFPT permittivity and Born charges with their ground state (6 atoms, 360 k-points, 1,440-point k-mesh for the field's response in a reduced basis, 1,920-point k-mesh for the sum of the electric susceptibility): 4.4 min on 16 vCPUs (Intel Xeon).", "r²SCAN+SOC single point with band energies (6 atoms, 120 k-points, with a search for the band edges over many further k-points): 7 s on 16 vCPUs (Intel Xeon).", "Together these used 2.8 vCPU-hours."]}}